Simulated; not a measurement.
{"formula": "TeO2", "space_group": "P4_12_12", "property": "a dopant's or impurity's charge states, levels and formation energy", "of": {"defect": "Se on O's site"}, "series": ["Guests on O's site in TeO2 (P4_12_12)", "Se on O's site in different crystals"], "results": {"r²SCAN": {"method": {"name": "r²SCAN supercell at one k-point, searched from several starting structures in PBEsol, corrected for its size, and set against HSE06's band edges, with the energies of the states that are stable or nearly so from a larger supercell of 96 atoms", "program": "VASP 6.6.1 for the supercells and the alignment of the band edges, and our DFT code for the host's permittivities, gap in HSE06 and competing phases, with our own scripts for the search, the relaxations and the size correction", "known_error": "As it's run here, against 16 measured levels of s and p elements on a site (12 in Si or Ge), this method was 0.09 eV off on average, or 7% of the gap (34% at worst), where guessing mid-gap is 31% off. That passed our mark. It gave no value for 2 more. The tests of the method as it's run here weren't blind: the calculation, and our rules for which values count, were refined after results on those cases had been seen, though nothing was fitted to them. Formation energies were checked only for 8 interstitial 3d metals in Si, and were 0.43 eV (16%) from measured ones on average, and mostly too low.", "formation_energies": "They are VASP's, all lowered by 0.10 eV, which is our DFT code's difference from it on single points at a charge of 0, each with its own elements. That is because VASP's PAW files here are lighter. At a charge of +4 the shifted energy still lies about 0.11 eV above our DFT code's."}, "values": {"host_band_gap_in_HSE06_eV": 4.17, "stable_charges": [4, 2, 0, -2], "further_charges_may_be_stable": true, "transition_levels": [{"charges": "+4/+2", "above_valence_band_eV": 1.25, "below_conduction_band_eV": 2.91}, {"charges": "+2/0", "above_valence_band_eV": 1.48, "below_conduction_band_eV": 2.69}, {"charges": "0/-2", "above_valence_band_eV": 3.27, "below_conduction_band_eV": 0.89}], "formation_energy_with_fermi_level_at_valence_band_top_eV": {"+4": -3.72, "+3": -2.12, "+2": -1.21, "+1": 0.62, "-1": 5.52, "-2": 8.29}, "growth_for_these_energies": {"favours_the_defect": "most", "chemical_potentials_from_elements_at_0_K_eV": {"Se": -0.02, "O": -1.58}, "in_equilibrium_with": ["solid TeSe₂ from the Materials Project"]}, "capture_of_a_carrier": {"charge_before": 2, "captures": "electron", "zero_phonon_line_eV": 2.33, "relaxation_energy_eV": 1.71, "mean_phonon_energy_meV": null, "huang_rhys_factor": null, "classical_barrier_to_nonradiative_capture_eV": null, "emission_peak_if_radiative_eV": null, "emission_width_at_300_K_eV": null}}, "bader_charges": {"method": "Bader's partition of r²SCAN's density in our DFT code, on VASP's structures and spins, in units of e. They are usually much smaller than formal charges.", "by_the_cell's_charge": {"+4": {"guest": 1.16, "atom_that_it_replaces": -1.24, "nearest_neighbours": [{"element": "O", "count": 2, "mean_charge": -1.09, "in_the_perfect_crystal": -1.24}]}, "+2": {"guest": 0.22, "atom_that_it_replaces": -1.24, "nearest_neighbours": [{"element": "O", "count": 1, "mean_charge": -1.08, "in_the_perfect_crystal": -1.24}]}, "0": {"guest": -0.53, "atom_that_it_replaces": -1.24, "nearest_neighbours": [{"element": "Te", "count": 3, "mean_charge": 2.24, "in_the_perfect_crystal": 2.48}, {"element": "O", "count": 3, "mean_charge": -1.24, "in_the_perfect_crystal": -1.24}]}, "−2": {"guest": -0.56, "atom_that_it_replaces": -1.24, "nearest_neighbours": [{"element": "Te", "count": 3, "mean_charge": 1.85, "in_the_perfect_crystal": 2.48}, {"element": "O", "count": 2, "mean_charge": -1.26, "in_the_perfect_crystal": -1.24}]}}}, "second_code": {"method": "Our DFT code repeated the stable states in r²SCAN as single points on VASP's structures and spins, with its own PAW files and its own energies of the elements. It then searched each for a lower electronic state, with the spin free and the atoms held. The structures, the band edges, any change in a larger supercell and any hydrogen-like estimate are taken from the first calculation, so those aren't checked.", "levels_above_valence_band": {"(+4/+2)": {"VASP_eV": 1.25, "dft_eV": 1.29, "difference_as_percent_of_the_gap": 0.8}, "(+2/0)": {"VASP_eV": 1.48, "dft_eV": 1.5, "difference_as_percent_of_the_gap": 0.5}, "(0/−2)": {"VASP_eV": 3.27, "dft_eV": 3.29, "difference_as_percent_of_the_gap": 0.3}}, "formation_energy_from_the_elements_in_mid_gap": {"VASP_eV": 3.42, "dft_eV": 3.31, "difference_as_percent": -3.1}, "search_by_charge": {"+4": "It found no state more than 0.05 eV lower.", "+2": "It found no state more than 0.05 eV lower.", "0": "It found no state more than 0.05 eV lower.", "−2": "It found no state more than 0.05 eV lower."}}, "g0w0": {"method": "Our DFT code ran G₀W₀ from r²SCAN, without spin–orbit coupling, on the host's own cell, with a k-mesh of 3×3×2, and on the defect's closed shells, with the supercell's 48 sites and one k-point. A closed shell's quasiparticle gives the level with the atoms held, and our own code corrects that for the cell's size, taking its charge as a point. VASP's energy of the relaxation that follows is added where an electron leaves, and subtracted where one arrives. A level that takes several electrons at once is the mean of its steps. These levels weren't converged in the cell's size or checked against measurements, and a d or f level can depend strongly on the functional from which G₀W₀ starts.", "host's_gap_eV": 4.62, "levels": {"(+2/0)": {"r²SCAN's_level_as_percent_of_HSE06's_gap": 35, "G₀W₀'s_level_above_its_valence_band_eV": 1.62, "as_percent_of_its_gap": 35, "steps": [{"from_charge": 2, "to_charge": 1, "G₀W₀'s_level_with_the_atoms_held_eV": 4.01, "r²SCAN's_relaxation_energy_in_the_first_supercell_eV": 1.62, "change_in_a_larger_supercell_eV": -0.27}, {"from_charge": 0, "to_charge": 1, "G₀W₀'s_level_with_the_atoms_held_eV": 0.62, "r²SCAN's_relaxation_energy_in_the_first_supercell_eV": 0.51, "change_in_a_larger_supercell_eV": -0.01}]}, "(0/−2)": {"r²SCAN's_level_as_percent_of_HSE06's_gap": 79, "G₀W₀'s_level_above_its_valence_band_eV": 3.52, "as_percent_of_its_gap": 76, "steps": [{"from_charge": 0, "to_charge": -1, "G₀W₀'s_level_with_the_atoms_held_eV": 4.72, "r²SCAN's_relaxation_energy_in_the_first_supercell_eV": 0.59, "change_in_a_larger_supercell_eV": -0.01}, {"from_charge": -2, "to_charge": -1, "G₀W₀'s_level_with_the_atoms_held_eV": 1.97, "r²SCAN's_relaxation_energy_in_the_first_supercell_eV": 0.84, "change_in_a_larger_supercell_eV": 0.1}]}}}}, "HSE06": {"method": {"name": "HSE06 supercell at one k-point, with the atoms relaxed from where r²SCAN left them after a search in PBEsol, and corrected for its size, with r²SCAN's changes of energy in a larger supercell of 96 atoms", "program": "Our DFT code, after the semilocal runs in VASP 6.6.1, with our own scripts for the search, the relaxations and the size correction", "known_error": "As it's run here, against 18 measured levels of s and p elements on a site (13 in Si or Ge), this method was 0.08 eV off on average, or 9% of the gap (36% at worst), and mostly too high, where guessing mid-gap is 32% off. That passed our mark. The tests of the method as it's run here weren't blind: the calculation, and our rules for which values count, were refined after results on those cases had been seen, though nothing was fitted to them."}, "values": {"host_band_gap_eV": 4.2, "stable_charges": [4, 2, 0, -2], "further_charges_may_be_stable": true, "transition_levels": [{"charges": "+4/+2", "above_valence_band_eV": 1.2, "below_conduction_band_eV": 2.99}, {"charges": "+2/0", "above_valence_band_eV": 1.41, "below_conduction_band_eV": 2.78}, {"charges": "0/-2", "above_valence_band_eV": 3.22, "below_conduction_band_eV": 0.97}]}}, "DD-RSH-CAM": {"method": {"name": "DD-RSH-CAM supercell at one k-point, with the atoms relaxed from where r²SCAN left them after a search in PBEsol, and corrected for its size, with r²SCAN's changes of energy in a larger supercell of 96 atoms", "program": "Our DFT code, after the semilocal runs in VASP 6.6.1, with our own scripts for the search, the relaxations and the size correction", "known_error": "As it's run here, against 16 measured levels of s and p elements on a site (13 in Si or Ge), this method was 0.10 eV off on average, or 10% of the gap (42% at worst), and mostly too high, where guessing mid-gap is 31% off. That passed our mark. It gave no value for 2 more. The tests of the method as it's run here weren't blind: the calculation, and our rules for which values count, were refined after results on those cases had been seen, though nothing was fitted to them."}, "values": {"host_band_gap_eV": 4.97, "stable_charges": [4, 2, 0, -2], "further_charges_may_be_stable": true, "transition_levels": [{"charges": "+4/+2", "above_valence_band_eV": 1.57, "below_conduction_band_eV": 3.4}, {"charges": "+2/0", "above_valence_band_eV": 1.8, "below_conduction_band_eV": 3.17}, {"charges": "0/-2", "above_valence_band_eV": 3.63, "below_conduction_band_eV": 1.34}]}}}, "formation_energy_from_the_elements_in_mid_gap": {"about": "The guest comes from its element at 0 K, and any atom that it replaces returns to its own, so no compound limits their chemical potentials. The Fermi level is in the middle of HSE06's gap, and each method has its own lowest charge there. The elements have r²SCAN's structures and magnetic orders in each method, but for weak moments and moves worth under 0.05 eV, and any change that r²SCAN found in a larger supercell is added in each. Unless it's noted otherwise, the r²SCAN and rev-vdW-DF2 values are VASP's, shifted by our DFT code's difference from it on single points in r²SCAN. The HSE06 value comes from the same code and supercells as its levels, with no dispersion forces. The rev-vdW-DF2 value comes from single points in VASP on r²SCAN's structures and spins, at each charge within 0.5 eV of the lowest in r²SCAN. HSE06's and rev-vdW-DF2's formation energies haven't been checked against measurements.", "r²SCAN": {"program": "VASP, shifted towards our DFT code", "charge": 0, "energy_eV": 3.31}, "HSE06": {"program": "our DFT code", "charge": 0, "energy_eV": 3.21, "by_charge_with_fermi_level_at_valence_band_top_eV": {"+4": -2.02, "+2": 0.39, "0": 3.21, "−2": 9.66}}, "rev-vdW-DF2": {"program": "VASP, shifted towards our DFT code", "charge": 0, "energy_eV": 3.18}, "agreement": {"on_the_sign": "they agree", "spread_eV": 0.13, "spread_as_percent_of_the_mean_size": 4}}, "explaining_quantities": {"about": "These are for the first supercell, and the charges that came out stable, except those whose energy is only an estimate. Each functional relaxes from the last one's structure, and stops once it's predicted to gain under 8 meV more (16 in r²SCAN, after its first step), so distances may be a few hundredths of an Å off its own minimum, or still the last one's. One k-point can split bonds that should be equal, by as much as 6% for a soft centre in a narrow gap, and so a splitting of that size doesn't show a real distortion. A guest's move off its site may be false too. Orbitals are Kohn–Sham ones at the supercell's one k-point, which misses the band edges, and count from that functional's own valence-band top with no correction for the cell's charge, so they aren't transition levels. The nearest atoms needn't all be bonded.", "host_band_edges_on_r²SCAN's_structure_with_the_mean_potentials_aligned": {"r²SCAN": {"valence_band_top_eV": 0.0, "conduction_band_bottom_eV": 3.41}, "HSE06": {"valence_band_top_eV": -0.56, "conduction_band_bottom_eV": 3.61}}, "host_static_permittivity_in_r²SCAN_principal_values": [19.5, 19.5, 24.2], "r²SCAN": {"moments_and_shares": "within VASP's atomic spheres", "nearest_atoms_of_the_replaced_atom_Å": {"Te": [1.88, 2.12]}, "by_charge": {"+4": {"nearest_atoms_Å": {"O": [1.79]}, "guest_off_its_site_Å": 1.08, "largest_move_of_a_host_atom_Å": 1.27, "the_cell's_moment_μB": 0, "highest_filled_orbital": {"eV": 0.6, "percent_on_the_guest": 25}, "lowest_empty_orbital": {"eV": 3.26, "percent_on_the_guest": 5}}, "+2": {"nearest_atoms_Å": {"O": [1.84], "Te": [2.64]}, "guest_off_its_site_Å": 0.78, "largest_move_of_a_host_atom_Å": 0.83, "the_cell's_moment_μB": 0, "highest_filled_orbital": {"eV": 0.57, "percent_on_the_guest": 38}, "lowest_empty_orbital": {"eV": 3.08, "percent_on_the_guest": 29}}, "0": {"nearest_atoms_Å": {"Te": [2.46, 2.61, 2.84], "O": [2.76, 2.85, 2.95]}, "guest_off_its_site_Å": 0.46, "largest_move_of_a_host_atom_Å": 0.43, "the_cell's_moment_μB": 0, "highest_filled_orbital": {"eV": 0.49, "percent_on_the_guest": 39}, "lowest_empty_orbital": {"eV": 3.53, "percent_on_the_guest": 3}}, "-2": {"nearest_atoms_Å": {"Te": [2.49, 2.6, 2.9], "O": [2.82, 2.99, 3.06, 3.07]}, "guest_off_its_site_Å": 0.41, "largest_move_of_a_host_atom_Å": 1.13, "the_cell's_moment_μB": 0, "highest_filled_orbital": {"eV": 1.43, "percent_on_the_guest": 6}, "lowest_empty_orbital": {"eV": 3.35, "percent_on_the_guest": 7}}}}, "HSE06": {"moments_and_shares": "Hirshfeld's and Voronoi's, in our DFT code", "nearest_atoms_of_the_replaced_atom_Å": {"Te": [1.87, 2.11]}, "by_charge": {"+4": {"nearest_atoms_Å": {"O": [1.77]}, "guest_off_its_site_Å": 1.09, "largest_move_of_a_host_atom_Å": 1.31, "the_cell's_moment_μB": 0, "highest_filled_orbital": {"eV": 0.66, "percent_on_the_guest": 29}, "lowest_empty_orbital": {"eV": 4.08, "percent_on_the_guest": 3}}, "+2": {"nearest_atoms_Å": {"O": [1.82], "Te": [2.62]}, "guest_off_its_site_Å": 0.77, "largest_move_of_a_host_atom_Å": 0.84, "the_cell's_moment_μB": 0, "highest_filled_orbital": {"eV": 0.62, "percent_on_the_guest": 42}, "lowest_empty_orbital": {"eV": 3.99, "percent_on_the_guest": 27}}, "0": {"nearest_atoms_Å": {"Te": [2.46, 2.6, 2.88], "O": [2.76, 2.83, 2.96]}, "guest_off_its_site_Å": 0.49, "largest_move_of_a_host_atom_Å": 0.43, "the_cell's_moment_μB": 0, "highest_filled_orbital": {"eV": 0.58, "percent_on_the_guest": 45}, "lowest_empty_orbital": {"eV": 4.36, "percent_on_the_guest": 5}}, "-2": {"nearest_atoms_Å": {"Te": [2.48, 2.59, 2.89], "O": [2.83, 2.99, 3.02, 3.08]}, "guest_off_its_site_Å": 0.43, "largest_move_of_a_host_atom_Å": 1.16, "the_cell's_moment_μB": 0, "highest_filled_orbital": {"eV": 1.52, "percent_on_the_guest": 7}, "lowest_empty_orbital": {"eV": 4.17, "percent_on_the_guest": 9}}}}, "DD-RSH-CAM": {"moments_and_shares": "Hirshfeld's and Voronoi's, in our DFT code", "nearest_atoms_of_the_replaced_atom_Å": {"Te": [1.85, 2.09]}, "by_charge": {"+4": {"guest_off_its_site_Å": 1.08, "largest_move_of_a_host_atom_Å": 1.35, "the_cell's_moment_μB": 0, "highest_filled_orbital": {"eV": 0.63, "percent_on_the_guest": 31}, "lowest_empty_orbital": {"eV": 4.83, "percent_on_the_guest": 3}}, "+2": {"nearest_atoms_Å": {"O": [1.8], "Te": [2.61]}, "guest_off_its_site_Å": 0.77, "largest_move_of_a_host_atom_Å": 0.88, "the_cell's_moment_μB": 0, "highest_filled_orbital": {"eV": 0.63, "percent_on_the_guest": 44}, "lowest_empty_orbital": {"eV": 4.79, "percent_on_the_guest": 26}}, "0": {"nearest_atoms_Å": {"Te": [2.44, 2.63, 2.89], "O": [2.77, 2.83, 2.98]}, "guest_off_its_site_Å": 0.5, "largest_move_of_a_host_atom_Å": 0.45, "the_cell's_moment_μB": 0, "highest_filled_orbital": {"eV": 0.65, "percent_on_the_guest": 48}, "lowest_empty_orbital": {"eV": 5.16, "percent_on_the_guest": 5}}, "-2": {"nearest_atoms_Å": {"Te": [2.45, 2.61, 2.92], "O": [2.84, 2.98, 3.02]}, "guest_off_its_site_Å": 0.42, "largest_move_of_a_host_atom_Å": 1.22, "the_cell's_moment_μB": 0, "highest_filled_orbital": {"eV": 1.46, "percent_on_the_guest": 8}, "lowest_empty_orbital": {"eV": 4.93, "percent_on_the_guest": 9}}}}}, "structure": {"host": {"relaxed_in": "r²SCAN", "relaxed_by": "our DFT code", "cell": {"a": 4.844, "c": 7.703}, "sites": [["Te", "4a", 0.0299, 0.0299, 0], ["O", "8b", 0.1388, 0.2619, 0.1841]], "starting_structure": "a measured one from the Crystallography Open Database"}, "defect_in_r²SCAN": {"supercell_vectors_Å": [[-9.689, 0.0, 0.0], [0.0, -9.689, 0.0], [-4.844, -4.844, 7.703]], "the_16_nearest_atoms_from_the_guest_by_charge_Å": {"+4": [["O", 1.01, 0.96, -1.04], ["O", 0.95, 0.05, 1.51], ["O", -1.55, -0.65, -1.84], ["Te", -0.26, -2.35, -1.53], ["Te", -0.35, 2.8, -1.46], ["Te", 2.94, 0.0, 1.28], ["Te", -3.15, 0.22, 0.64], ["O", -2.23, 1.91, 1.47], ["O", 0.94, -1.61, -2.79], ["Te", -0.64, -2.53, 2.5], ["Te", -0.8, 2.47, 2.55], ["O", 0.36, 3.73, 0.02], ["O", 1.37, -3.4, -0.79], ["O", -1.9, -3.03, 1.18], ["Te", 2.2, 0.05, -3.06], ["O", 2.8, 1.86, 1.73]], "+2": [["O", 0.57, -1.62, -0.65], ["Te", -1.42, -0.7, -2.11], ["Te", 1.53, 2.26, 0.51], ["Te", -1.35, -0.76, 2.48], ["O", 0.07, 2.45, 1.69], ["O", 2.43, -1.32, 1.1], ["O", -2.52, -1.29, 1.12], ["O", 0.0, -2.4, 2.04], ["O", 0.04, -0.17, -3.16], ["Te", 1.21, -2.94, 0.69], ["O", -2.26, 1.04, -2.14], ["O", 2.5, 0.99, -1.97], ["O", 0.74, 3.1, -1.0], ["O", 2.04, 0.62, 2.86], ["Te", 1.45, 1.64, -3.38], ["O", -2.91, 0.62, 2.9]], "0": [["Te", -0.36, -1.56, -1.87], ["Te", 2.2, 1.38, 0.25], ["O", 1.05, 1.91, 1.69], ["Te", -0.54, -1.69, 2.22], ["O", -1.63, 0.13, -2.33], ["O", -1.72, -2.23, 0.86], ["O", 1.6, 2.43, -1.22], ["O", 1.32, -2.65, -1.24], ["Te", -3.01, 1.14, 0.22], ["O", -1.63, 2.69, 0.75], ["O", -2.12, -0.32, 2.64], ["O", 0.79, -0.96, -3.24], ["O", 0.74, -3.28, 1.62], ["O", 2.68, -0.31, 2.61], ["O", 3.16, 0.15, -2.17], ["O", 3.14, -2.14, 0.72]], "-2": [["Te", -0.34, -1.63, -1.85], ["Te", 2.06, 1.56, 0.33], ["O", -1.59, 0.03, -2.33], ["Te", -0.5, -1.63, 2.35], ["O", -1.76, -2.17, 1.07], ["O", -1.56, 2.41, 1.04], ["O", 0.59, 1.18, 2.77], ["Te", -2.96, 1.04, 0.38], ["O", 1.74, 2.31, -1.42], ["O", 1.32, -2.75, -1.15], ["O", -2.04, -0.2, 2.75], ["O", 0.82, -1.07, -3.19], ["O", 0.67, -3.32, 1.68], ["Te", -0.35, 2.89, 2.43], ["Te", -0.17, 3.4, -1.7], ["O", 3.08, -2.16, 0.85]]}}}, "notes": {"on all the methods": ["Charges from +4 to −2 were calculated, in a supercell of 48 atoms whose images lie 9.7 Å apart. There, at one mean-value k-point, away from Γ, VASP relaxed 110 defect structures with PBEsol, and then, with r²SCAN, the best at each charge that the defect held. A relaxation stops, often at its first step in the second functional, once it is predicted to gain under 4 meV more in the first or 8 meV in the second (16 after its first step), and that gain is counted. One that runs out of steps may have up to 50 meV left. The size correction (after Kumagai and Oba) uses a static permittivity of 19 to 24 by axis. Of the structures in PBEsol, 40 began from random distortions, at charges of +4, +2, 0 and −2. Where PBEsol left other forms near the best there, the lowest few were relaxed in r²SCAN too. Last, 13 in PBEsol began from the best structure of a nearby charge, which led to a lower state at a charge of +1. That stage, with its finds carried to nearby charges, lowered the first supercell's own state by 0.16 eV at +1. Since the first supercell's size can decide between close structures, two more of them, at charges of +4 and +2, were relaxed in r²SCAN in a larger one too. No clearly lower state came of that.", "An electron that might trap itself beside it wasn't sought.", "At a charge of +4 the larger supercell changed the energy by far more than is usual, so the two cells may have relaxed to different structures, and the energies and levels there are less sure.", "Only the nearest neighbours are listed, so longer bonds may be left out.", "Every value leaves out spin–orbit coupling, which in r²SCAN narrows the host's gap by 0.09 eV (3%).", "The host was relaxed with its symmetry kept. On a coarser k-mesh that both codes took, VASP's gap with the supercell's PAW files differs from our DFT code's in HSE06 by +0.014 eV (+0.3%), and in DD-RSH-CAM by −0.061 eV (−1.2%). The conduction-band bottom is set by our DFT code's gap, so depths below it from VASP's cells would change by as much against VASP's own.", "DD-RSH-CAM's share of exact exchange comes from the electronic permittivity in r²SCAN, and wasn't made self-consistent. Fitted to the screening in the random-phase approximation on r²SCAN's bands, its inverse range is 1.34 Å⁻¹.", "The search can still miss a lower structure. In 91 settled defects of a random sample, twelve further random starting structures at each charge that they held lowered the least energy at some Fermi level by over 0.1 eV in 11, in r²SCAN's first supercell. The median of those falls was 0.4 eV (17% of the gap), and the largest 1.9 eV. Counting unstable charges too, 27 of 424 states fell by over 0.1 eV. This record's values include no such further random structures.", "At a charge of +1, the search's last stage replaced its earlier state, for a gain of under 0.5 eV. That earlier state could still be the lower in a larger supercell or a hybrid.", "To scale any error here, 0.1 eV is 2.4% of this crystal's gap in HSE06. The tests and other runs of ours that the methods' notes cite mostly used earlier builds of the programs."], "on r²SCAN": ["Aligned by the mean electrostatic potential, HSE06's valence-band top lies 0.56 eV below r²SCAN's, and its conduction-band bottom 0.20 eV above r²SCAN's, whose gap is 3.41 eV with the supercell's settings. Unless it is said below, a deep level stays put while those edges move, so its depth changes by that edge's shift.", "With r²SCAN, VASP also relaxed the states that are stable or nearly so in a larger supercell, of 96 atoms whose images lie 12.4 Å apart, and corrected them likewise. That changed their energies by +1.10 eV at +4, +0.35 eV at +3, +0.23 eV at +2, −0.04 eV at +1, −0.05 eV at 0, −0.06 eV at −1 and +0.04 eV at −2. The results include those changes, while the structures are the first cell's. Any other charge takes the change of the nearest one that was repeated. Counting from the valence-band top, the first cell alone gave (+4/0) at 1.65 eV; (0/−2) at 3.23 eV. A still larger cell might move (+4/+2) and (+2/0) by up to as much again, either way.", "The level (+4/+2) takes more than one electron at once (negative U), and there the charge +3 lies 0.35 eV higher. The level (+2/0) takes more than one electron at once (negative U), and there the charge +1 lies 0.36 eV higher. The level (0/−2) takes more than one electron at once (negative U), and there the charge −1 lies 0.51 eV higher.", "At a charge of 0, it has 3 Te at 2.46 to 2.84 Å and 3 O at 2.76 to 2.95 Å, where O had 3 Te at 1.88 to 2.93 Å and 3 O at 2.70 to 2.93 Å, and lies 0.5 Å off the site. At a charge of +2, it has 1 O at 1.84 Å, where O had 2 Te at 1.88 to 2.13 Å (of which 2 Te are now 2.64 to 2.77 Å away), and lies 0.8 Å off the site, and one Te atom has moved 0.8 Å away from the defect's site. At a charge of −2, it has 3 Te at 2.49 to 2.90 Å and 2 O at 2.82 to 2.99 Å, where O had 3 Te at 1.88 to 2.93 Å and 2 O at 2.70 to 2.93 Å, and lies 0.4 Å off the site, and one O atom has moved 1.1 Å off its site.", "At a charge of +2 the defect can capture an electron from the conduction-band bottom, which frees 2.33 eV. The atoms then move, by 13.5 amu^½ Å in mass-weighted distance, and give 1.71 eV to phonons, so the emission peaks at 0.62 eV. That relaxation includes its change of +0.09 eV from the first supercell to the larger one in r²SCAN, since that cell changed the two charges' energies unequally. Of the first supercell's 1.62 eV, 0.21 eV is the correction for the cell's size, mostly for the ions' polarisation beyond it. The motion and its forces are only those within the cell. Any error in HSE06's gap passes into these energies. So this capture's relaxation probably includes a step from one well to another, which one pair of parabolas doesn't describe, and no phonon energy, Huang–Rhys factor, barrier or width is given. This capture is at the level (+2/+1), 1.84 eV above the valence-band top and 2.33 eV below the conduction-band bottom. That isn't among the levels above, since the state at a charge of +1 misses being stable by 0.36 eV where it comes nearest. In that state, with one unpaired electron and 46% of the atoms' spin on one Se, it has 3 Te at 2.53 to 2.85 Å and 4 O at 2.79 to 2.88 Å, where O had 3 Te at 1.88 to 2.93 Å and 4 O at 2.70 to 2.93 Å, and lies 0.5 Å off the site. By these energies so much of what the capture frees goes to phonons that it would hardly give light, so its peak is only for information. The electron is taken from its band's edge, though by this method it first traps itself in this crystal, by 0.48 eV, which would lower the zero-phonon line by as much. In our tests of an earlier version of this method in GaN, emission peaks were 0.15 to 0.9 eV too low, or 4 to 26% of its gap.", "The search stops at a charge of +4, though the defect may have more electrons to lose. So a level may be missing, and the formation energy too high where the Fermi level is low. Runs beyond it were made, but some didn't settle or moved atoms too far out for this cell.", "O₂ is taken as no richer than at 1000 K and 1 bar, and all else is at 0 K. With the Fermi level less than 0.93 eV above the valence-band top, or less than 0.02 eV below the conduction-band bottom, its energy is below zero, so it would form until it had pushed the Fermi level back.", "HSE06 often makes so wide a gap too narrow, by a few tenths of an eV or, in the widest, by over 2 eV, so levels may lie further from one edge or both than is given, and one just inside the true gap may be missed. The edges' error also passes into the formation energies of charged states, and of those with a shallow or localised carrier.", "The chemical potentials rest on energies at 0 K in r²SCAN, by our DFT code, of the elements, the host and any competing phases, each relaxed within its symmetry and searched for lower magnetic states in small cells. Those phases were picked from lists of known and predicted crystals by earlier calculations and learned potentials' estimates, so one may have been missed. Unmeasured cells that seem to be only the host with a little of the guest weren't counted.", "The formation energy depends only on the difference between the two chemical potentials, and other pairs may give the same.", "The potentials depend on a compound of which our lists have no measured structure. If it isn't really so stable, the defect would usually cost less.", "Between the charges 0 and −2 this Se's Bader charge changes by only 0.03 e, so the carriers that make that difference probably lie mostly on the host's atoms."], "on HSE06": ["Our DFT code then relaxed the perfect cell and eight of the defect's structures in HSE06, on the same lattice. The perfect cell's atoms moved by up to 0.02 Å, which gained 0.09 eV, and the defect's structures were given the same moves beforehand. The valence-band top and the gap of 4.20 eV are HSE06's by our DFT code for the crystal's own cell, whose atoms were relaxed likewise, but on a k-mesh and with its symmetry kept. That widened the gap by 0.03 eV.", "At each structure's end our DFT code searched for a lower electronic state, with the net spin free. The atoms were held in that search, so it can miss a state that is lower only once they have moved. For the states that count it found none more than 0.03 eV lower.", "With r²SCAN, VASP also relaxed the states that are stable or nearly so in a larger supercell, of 96 atoms whose images lie 12.4 Å apart, and corrected them likewise. That changed their energies by +1.10 eV at +4, +0.35 eV at +3, +0.23 eV at +2, −0.04 eV at +1, −0.05 eV at 0, −0.06 eV at −1 and +0.04 eV at −2. HSE06 wasn't run in that cell, and its energies at those charges are given the same changes. A still larger cell might move a level by up to as much again, either way. Any other charge takes the change of the nearest one that was repeated.", "As the Fermi level rises through the gap, the defect's charge goes from +4 to +2, then 0, then −2. (+4/+2) lies 1.20 eV above the valence-band top and 2.99 eV below the conduction-band bottom. It takes more than one electron at once (negative U), and there the charge +3 lies 0.47 eV higher. (+2/0) lies 1.41 eV above the valence-band top and 2.78 eV below the conduction-band bottom. It takes more than one electron at once (negative U), and there the charge +1 lies 0.50 eV higher. (0/−2) lies 3.22 eV above the valence-band top and 0.97 eV below the conduction-band bottom. It takes more than one electron at once (negative U), and there the charge −1 lies 0.61 eV higher.", "Counting from the valence-band top, the study from r²SCAN's energies, in HSE06's gap of 4.17 eV on r²SCAN's structure, has (+4/+2) at 1.26 eV; (+2/0) at 1.48 eV; (0/−2) at 3.27 eV.", "At a charge of 0, it has 3 Te at 2.46 to 2.88 Å and 3 O at 2.76 to 2.96 Å, where O had 3 Te at 1.87 to 2.95 Å and 3 O at 2.70 to 2.95 Å, and lies 0.5 Å off the site. At a charge of +2, it has 1 O at 1.82 Å, where O had 2 Te at 1.87 to 2.12 Å (of which 2 Te are now 2.62 to 2.80 Å away), and lies 0.8 Å off the site, and one Te atom has moved 0.8 Å away from the defect's site. At a charge of −2, it has 3 Te at 2.48 to 2.89 Å and 3 O at 2.83 to 3.02 Å, where O had 3 Te at 1.87 to 2.95 Å and 2 O at 2.70 to 2.95 Å, and lies 0.4 Å off the site, and one O atom has moved 1.2 Å off its site.", "The defect's own relaxation in HSE06 gained 0.04 eV at +4, 0.02 eV at +3, 0.02 eV at +2, 0.02 eV at +1, 0.02 eV at 0, 0.03 eV at −1 and 0.04 eV at −2.", "The following capture's numbers are only for information, and aren't settled, since one of its two states isn't counted as stable. At a charge of +2 the defect can capture an electron from the conduction-band bottom, which frees 2.28 eV. The atoms then move, by 13.5 amu^½ Å in mass-weighted distance, and give 1.77 eV to phonons, so the emission peaks at 0.52 eV. That relaxation includes its change of +0.09 eV from the first supercell to the larger one in r²SCAN, since that cell changed the two charges' energies unequally. Of the first supercell's 1.68 eV, 0.21 eV is the correction for the cell's size, mostly for the ions' polarisation beyond it. The motion and its forces are only those within the cell. Any error in HSE06's gap passes into these energies. So this capture's relaxation probably includes a step from one well to another, which one pair of parabolas doesn't describe, and no phonon energy, Huang–Rhys factor, barrier or width is given. This capture is at the level (+2/+1), 1.91 eV above the valence-band top and 2.28 eV below the conduction-band bottom. That isn't among the levels above, since the state at a charge of +1 misses being stable by 0.50 eV where it comes nearest. In that state, with one unpaired electron and 53% of the atoms' spin on one Se, it has 3 Te at 2.51 to 2.83 Å and 4 O at 2.78 to 2.91 Å, where O had 3 Te at 1.87 to 2.95 Å and 4 O at 2.70 to 2.95 Å, and lies 0.5 Å off the site.", "The search stops at a charge of +4, though the defect may have more electrons to lose. So a level may be missing where the Fermi level is low. Runs beyond it were made, but some didn't settle or moved atoms too far out for this cell.", "HSE06 often makes so wide a gap too narrow, by a few tenths of an eV or, in the widest, by over 2 eV, so levels may lie further from one edge or both than is given, and one just inside the true gap may be missed."], "on DD-RSH-CAM": ["Our DFT code then relaxed the perfect cell and eight of the defect's structures in DD-RSH-CAM, on the same lattice. The perfect cell's atoms moved by up to 0.05 Å, which gained 0.74 eV, and the defect's structures were given the same moves beforehand. The valence-band top and the gap of 4.97 eV are DD-RSH-CAM's by our DFT code for the crystal's own cell, whose atoms were relaxed likewise, but on a k-mesh and with its symmetry kept. That widened the gap by 0.08 eV. DD-RSH-CAM's share of exact exchange falls from 100% at short range to 20% at long range, which is the inverse of the crystal's electronic permittivity, and is half way between at 0.4 Å.", "At each structure's end our DFT code searched for a lower electronic state, with the net spin free. The atoms were held in that search, so it can miss a state that is lower only once they have moved. For the states that count it found none more than 0.03 eV lower.", "With r²SCAN, VASP also relaxed the states that are stable or nearly so in a larger supercell, of 96 atoms whose images lie 12.4 Å apart, and corrected them likewise. That changed their energies by +1.10 eV at +4, +0.35 eV at +3, +0.23 eV at +2, −0.04 eV at +1, −0.05 eV at 0, −0.06 eV at −1 and +0.04 eV at −2. DD-RSH-CAM wasn't run in that cell, and its energies at those charges are given the same changes. A still larger cell might move a level by up to as much again, either way. Any other charge takes the change of the nearest one that was repeated.", "As the Fermi level rises through the gap, the defect's charge goes from +4 to +2, then 0, then −2. (+4/+2) lies 1.57 eV above the valence-band top and 3.40 eV below the conduction-band bottom. It takes more than one electron at once (negative U), and there the charge +3 lies 0.50 eV higher. (+2/0) lies 1.80 eV above the valence-band top and 3.17 eV below the conduction-band bottom. It takes more than one electron at once (negative U), and there the charge +1 lies 0.52 eV higher. (0/−2) lies 3.63 eV above the valence-band top and 1.34 eV below the conduction-band bottom. It takes more than one electron at once (negative U), and there the charge −1 lies 0.76 eV higher.", "Counting from the valence-band top, the study from r²SCAN's energies, in HSE06's gap of 4.2 eV, has (+4/+2) at 1.26 eV; (+2/0) at 1.48 eV; (0/−2) at 3.27 eV. That puts (+4/+2) 2.91 eV, (+2/0) 2.69 eV and (0/−2) 0.89 eV below HSE06's conduction-band bottom.", "At a charge of 0, it has 3 Te at 2.44 to 2.89 Å and 2 O at 2.77 to 2.83 Å, where O had 3 Te at 1.85 to 3.00 Å and 2 O at 2.69 Å, and lies 0.5 Å off the site. At a charge of +2, it has 1 O at 1.80 Å, where O had 2 Te at 1.85 to 2.10 Å (of which 2 Te are now 2.61 to 2.82 Å away), and lies 0.8 Å off the site, and one Te atom has moved 0.9 Å away from the defect's site. At a charge of −2, it has 3 Te at 2.45 to 2.92 Å and 2 O at 2.84 to 2.98 Å, where O had 3 Te at 1.85 to 3.00 Å and 1 O at 2.69 Å, and lies 0.4 Å off the site, and one O atom has moved 1.2 Å off its site.", "The defect's own relaxation in DD-RSH-CAM gained 0.20 eV at +4, 0.14 eV at +3, 0.12 eV at +2, 0.10 eV at +1, 0.04 eV at 0, 0.11 eV at −1 and 0.13 eV at −2.", "The search stops at a charge of +4, though the defect may have more electrons to lose. So a level may be missing where the Fermi level is low. Runs beyond it were made, but some didn't settle or moved atoms too far out for this cell.", "In our tests on oxides of Zn, Cd or main-group metals, DD-RSH-CAM's gap was usually wider than the measured one, in nine of them by 0.7 eV on average. So this gap may be too wide, and levels may lie nearer one edge or both than is given."]}, "run_times": ["HSE06 single point, with a search for lower states, in our DFT code, 2 runs (48 atoms): 151 to 315 s each on 8 vCPUs (AMD EPYC, Intel Xeon).", "HSE06 relaxation, with a search for lower states, in our DFT code, 9 runs (48 atoms): 140 to 907 s each on 8 vCPUs (AMD EPYC, Intel Xeon).", "HSE06 band edges of the host in our DFT code (12 atoms): 13 s on 16 vCPUs (AMD EPYC).", "HSE06 relaxation of the host's own cell in our DFT code (12 atoms): 64 s on 8 vCPUs (Intel Xeon).", "HSE06 band edges of the host in our DFT code (12 atoms): 73 s on 8 vCPUs (Intel Xeon).", "DD-RSH-CAM single point, with a search for lower states, in our DFT code (48 atoms): 201 s on 8 vCPUs (AMD EPYC).", "DD-RSH-CAM relaxation, with a search for lower states, in our DFT code, 9 runs (48 atoms): 189 to 1,241 s each on 8 vCPUs (AMD EPYC, Intel Xeon).", "DD-RSH-CAM band edges of the host in our DFT code (12 atoms): 32 s on 16 vCPUs (AMD EPYC).", "DD-RSH-CAM relaxation of the host's own cell in our DFT code (12 atoms): 380 s on 8 vCPUs (Intel Xeon).", "DD-RSH-CAM band edges of the host in our DFT code (12 atoms): 66 s on 8 vCPUs (AMD EPYC).", "HSE06 single point of a reference in our DFT code, 2 runs (2 to 3 atoms): 10 to 26 s each on 8 vCPUs (AMD EPYC).", "r²SCAN single point, with a search for lower states, in our DFT code, 5 runs (48 atoms): 26 to 40 s each on 8 vCPUs (AMD EPYC, Intel Xeon).", "r²SCAN single point of a reference in our DFT code, 2 runs (2 to 3 atoms): 4 to 9 s each on 8 vCPUs (AMD EPYC).", "G₀W₀ of the host in our DFT code (12 atoms): 9 s on 16 vCPUs (AMD EPYC).", "G₀W₀ of a doped supercell in our DFT code, 3 runs (48 atoms): 66 to 260 s each on 16 vCPUs (Intel Xeon)."]}